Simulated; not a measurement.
{"formula": "Sr3PbO", "space_group": "Pm-3m", "property": "optical response and colour of a metal", "method": {"name": "r²SCAN+rVV10", "program": "dft", "known_error": "In our tests on 21 metals, its reflectance near 633 nm missed the measured one by 4 percentage points in the median, but by 19 to 28 in copper, TiN and AuAl₂, and in an earlier test by 38 in VN."}, "notes": ["The spectrum is that of independent particles, without local fields or spin–orbit coupling. The free electrons' damping isn't calculated, but taken as 0.1 eV. The transitions between bands are smeared by 0.1 eV, and their lifetimes, which would smooth peaks and dips, are left out.", "A reflectance is a flat surface's at normal incidence, and the colour is that of its mirror reflection in daylight. They and ε are means over polarisations. The film is free-standing and has that mean ε, and the sunlight is AM1.5G. The sphere is far smaller than the wavelength, and a value for a range is a mean over photon energy."], "caution": "Some of these results are doubtful; see the notes after them.", "structure": {"cell": {"a": 5.14}, "sites": [["Sr", "3c", 0, 0.5, 0.5], ["Pb", "1a", 0, 0, 0], ["O", "1b", 0.5, 0.5, 0.5]], "relaxed_in": "r²SCAN+rVV10", "starting_structure": "a measured one from the Crystallography Open Database"}, "values": {"unscreened_plasma_energy_of_free_electrons_eV": null, "lowest_plasmon_eV": null, "interband_onset_eV": null, "reflectance_percent": {"450 nm": 38, "550 nm": 35, "633 nm": 35, "650 nm": 35}, "permittivity_at_633_nm": {"ε1": 8.5, "ε2": 9.0}, "interband_ε2": {"0.5 eV": 8.5, "0.75 eV": 7.6, "1 eV": 8.1, "1.25 eV": 8.6, "1.5 eV": 8.9, "2 eV": 9.0, "3 eV": 12, "5 eV": 4.3}, "colour_CIELAB": {"L*": 66, "a*": 1, "b*": -3, "C*": 3}, "sunlight_absorbed_by_an_opaque_piece_percent": 64, "daylight_through_a_10_nm_film_percent": 41, "absorption_of_a_small_sphere_in_water_um2_per_um3": {"400 to 700 nm": 12, "700 to 1350 nm": 4.6}, "mean_interband_ε2_from_800_to_2500_nm": 8.3}, "ground_state": {"method": "r²SCAN+rVV10", "program": "dft", "energy_above_hull_meV_per_atom": 0, "magnetic_order": "none"}, "notes_on_the_results": {"notes": ["In this method it is a semimetal, whose few free carriers depend on how the Fermi level is smeared. Their plasma energy comes out about 0.2 eV, which is too rough to count as a value, and the plasmon gets none either.", "Up to 8 eV, the mean ε₂ of the transitions between bands has local peaks of 12 at 3.0 eV and 4.2 at 6.2 eV. It is already over 1 at 0.3 eV, the lowest energy that is looked at, so no onset is given.", "The absorption of a small sphere of it in water has no strong, clear peak between 0.5 and 5 eV, but rises to 123 μm² per μm³ by 5 eV. The sphere's plasmon needs ε₁ near −3.5 and a small ε₂.", "The remaining notes are on the crystal's structure and ground state.", "The ground state's bands, in r²SCAN+rVV10, touch or overlap only slightly, and that functional can close a real gap."]}, "run_times": {"this_property": ["r²SCAN+rVV10 single point with independent-particle optics (5 atoms, 500 k-points, 53 empty bands): 3.0 min on 4 vCPUs (AMD EPYC)."]}}